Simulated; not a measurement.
{"formula": "Mo2CoRh", "space_group": "Pmmm", "property": "plasma frequency and Fermi velocity", "method": {"name": "r²SCAN", "program": "The DFT code and BoltzTraP2 26.3.1", "known_error": "In our tests on 28 metals, its plasma frequencies missed the measured ones by 13% in the median and were mostly too high, most of all in the magnets Fe and FeSn, at 1.7 and 2.6 times the measured."}, "notes": ["BoltzTraP2 interpolated the bands from 2025 irreducible k-points. The sums over the Fermi surface are at 300 K, without spin–orbit coupling. The plasma frequency is Drude's, unscreened. All electrons are taken to have one mean free path λ, which isn't calculated. Correlations that make electrons heavier are left out.", "These are the figures of the magnetic order that is given, and can change much with that order.", "The remaining notes are on the crystal's structure and ground state.", "r²SCAN puts the magnetic metals Cr, Fe and Co too low in energy beside many of their compounds, so one that has been made can seem unstable, most of all where that element is among its competing phases.", "r²SCAN can give a metal moments that are too large, or that the real one lacks, and can choose the wrong order."], "structure": {"cell": {"a": 2.711, "b": 3.789, "c": 5.385}, "sites": [["Mo", "2q", 0, 0, 0.2393], ["Co", "1f", 0.5, 0.5, 0], ["Rh", "1h", 0.5, 0.5, 0.5]], "relaxed_in": "r²SCAN", "starting_structure": "a calculated one from the Alexandria database"}, "values": {"plasma_frequency_eV": 5.42, "rms_fermi_velocity_1e5_m_per_s": 5.5, "resistivity_times_mean_free_path_1e-16_ohm_m2": 9.97, "lowest_plasma_frequency_eV": 4.24, "highest_plasma_frequency_eV": 6.6, "resistivity_times_mean_free_path_along_best_axis_1e-16_ohm_m2": 6.73, "resistivity_times_mean_free_path_along_worst_axis_1e-16_ohm_m2": 16.4}, "ground_state": {"method": "r²SCAN", "program": "dft", "energy_above_hull_meV_per_atom": 81, "magnetic_order": "antiferromagnetic"}, "notes_on_the_results": {"notes": ["The plasma frequency is 6.60 eV along a, 5.17 along b and 4.24 along c, with a root mean square of 5.42. On their own k-mesh, these sums have 0.51 states per eV and atom at the Fermi level.", "The resistivity times λ is 6.73 × 10⁻¹⁶ Ω m² along a, 10.9 along b and 16.4 along c, with a harmonic mean of 9.97."]}, "run_times": {"this_property": ["r²SCAN single point with band energies, 11 runs (8 atoms, 864 k-points, spin-polarised): from 22 s (bands at 299 k-points) to 63 s (bands at 320 k-points) on 16 vCPUs (Intel Xeon), summing to 6.3 min.", "BoltzTraP2, band interpolation and Boltzmann transport, 4 runs (8 atoms, 20 bands): from 13 s (125 irreducible k-points) to 37 s (2,025 irreducible k-points) on 4 vCPUs (AMD EPYC), summing to 78 s.", "Together these used 1.8 vCPU-hours."]}}